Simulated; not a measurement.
{"formula": "Rb8Zr6GeBr20", "space_group": "Fm-3m", "property": "relaxed structure and formation energy", "method": {"name": "r²SCAN+rVV10", "program": "dft"}, "notes": ["A learned potential took the relaxation's first steps, and DFT finished it. No distortion of lower symmetry was looked for, except any that an order of spins or orbitals brings, so the crystal may be unstable against one.", "The hull is built from a list of measured and predicted phases of these elements, in the same method. Most of those were relaxed by a learned potential and then loosely by DFT, which in a few left the potential's cell as it was.", "In our tests the cohesive energies of 22 transition metals missed by 0.4 eV per atom on average, and a compound carries its elements' errors in proportion.", "A label such as Br1 counts that element's sites, in the structure's order.", "Our list of phases has no other structure of this formula, so none was compared."], "caution": "Some of these results are doubtful; see the notes after them.", "structure": {"cell": {"a": 16.583}, "sites": [["Rb", "32f", 0.3591, 0.3591, 0.3591], ["Zr", "24e", 0.1503, 0, 0], ["Ge", "4a", 0, 0, 0], ["Br", "8c", 0.25, 0.25, 0.25], ["Br", "24e", 0.3193, 0, 0], ["Br", "48h", 0, 0.1666, 0.1666]], "relaxed_in": "r²SCAN+rVV10", "before_relaxation": {"source": "a guess, made by putting other elements into another crystal's structure, and relaxing or resizing it with learned potentials", "space_group": "Fm-3m", "cell": {"a": 16.84}, "sites": [["Rb", "32f", 0.3592, 0.3592, 0.3592], ["Zr", "24e", 0.1486, 0, 0], ["Ge", "4a", 0, 0, 0], ["Br", "8c", 0.25, 0.25, 0.25], ["Br", "24e", 0.3156, 0, 0], ["Br", "48h", 0, 0.1635, 0.1635]]}}, "values": {"formation_energy_eV_per_atom": -1.719, "energy_above_hull_meV_per_atom": 22, "cohesive_energy_eV_per_atom": 3.9, "band_gap_eV": 0.57, "gap_is_direct": false, "least_direct_gap_eV": 0.59, "density_g_per_cm3": 4.23, "volume_Å3_per_atom": 32.58, "magnetic_order": "none", "dimensions_of_bonding": 3, "is_polar": false, "nearest_neighbours_Å": {"Zr–Ge": 2.49, "Zr–Br": 2.78, "Rb–Br": 3.13}, "neighbours": {"Rb": "10 Br (1 at 3.13, 3 at 3.37 and 6 at 3.98 Å)", "Zr": "1 Ge at 2.49 Å, 5 Br (4 at 2.78 and 1 at 2.80 Å) and 4 Zr at 3.52 Å", "Ge": "6 Zr at 2.49 Å [octahedron]", "Br1": "4 Rb at 3.13 Å", "Br2": "1 Zr at 2.80 Å and 4 Rb at 3.37 Å", "Br3": "2 Zr at 2.78 Å (79° apart) and 4 Rb at 3.98 Å"}, "lowest_mixture_of_other_formulas": [{"formula": "Rb2ZrBr6", "space_group": "Fm-3m", "share_of_atoms": 0.429, "formation_energy_eV_per_atom": -1.861, "structure_is_by_analogy": true}, {"formula": "RbBr", "space_group": "Pm-3m", "share_of_atoms": 0.267, "formation_energy_eV_per_atom": -1.985, "structure_is_from": "the Materials Project"}, {"formula": "ZrBr2", "space_group": "R3m", "share_of_atoms": 0.229, "formation_energy_eV_per_atom": -1.515, "structure_is_from": "our own calculations"}, {"formula": "Zr5Ge3", "space_group": "P6_3/mcm", "share_of_atoms": 0.076, "formation_energy_eV_per_atom": -0.898, "structure_is_from": "the Materials Project"}], "energy_above_that_mixture_meV_per_atom": 22}, "notes_on_the_results": {"notes": ["With a gap as narrow as this crystal's, r²SCAN+rVV10 can put the wrong valley lowest, as it does in Ge.", "Through its 5 Br, Zr shares corners with 4 Zr (Zr–Br–Zr 79°). That count leaves out Rb and Ge.", "The formation energy is relative to bcc Rb, ω-Zr (lower in r²SCAN+rVV10 than its usual form), diamond Ge and solid Br₂.", "The RbBr in the mixture lies 3 meV per atom below its usual form, which is in space group Fm-3m (COD 9009737).", "The relaxed crystal is itself among the listed phases, one built by analogy with a form of Rb₈MnZr₆Br₂₀.", "No moments survive from a start with parallel spins.", "The band gap is indirect, from W to L. At their nearest, the two edges' k-points lie 0.27 Å⁻¹ apart. The least direct gap lies at X.", "At its size, the gap in r²SCAN+rVV10 is typically 20 to 40% too narrow, by our tests, and can be under half the real one."], "on_the_method": {"known_error": "On compounds with a large volume per atom in our tests, it missed measured formation enthalpies by 0.06 eV per atom and volumes by 1.7% on average. Its competing phases and elements may have used any of our builds. Put on one zero, their energies agreed within 0.13 meV per atom in nine of ten, but about one magnetic run in fifty ended in another state."}}, "run_times": {"relaxation_and_ground_state": ["The learned potential PET-MAD, first guess at the structure, which DFT may not use (35 atoms): 12 s on 4 vCPUs (AMD EPYC).", "r²SCAN+rVV10 single point (35 atoms, 2×2×2 k-mesh, spin-polarised): 18 s on 4 vCPUs (AMD EPYC).", "r²SCAN+rVV10 single point (35 atoms, 4×4×4 k-mesh): 8 s on 16 vCPUs (AMD EPYC).", "r²SCAN+rVV10 relaxation (35 atoms, 16 k-points, 6 steps): 9 s on 16 vCPUs (AMD EPYC).", "r²SCAN+rVV10 single point with band energies, 3 runs (35 atoms, 3×3×3 k-mesh): from 14 s (bands at 22 k-points) to 20 s (bands at 11 k-points) on 16 vCPUs, summing to 49 s.", "Together these used 20 vCPU-minutes."]}}